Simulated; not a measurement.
{"property": "the formation energy and dipole of a step, from a vicinal face", "crystal": "Al₃Sc, in the L1₂ structure", "terrace": "(111)", "step": "the open step along [11-2]", "vicinal_face": "(243)", "PBEsol_sizes_ang": {"terraces' width": 8.64, "step's period": 9.98, "step's height": 2.35}, "series": ["The open step along [11-2] on Al₃Sc(111), by the terraces' width", "The open step along [11-2] between (111) terraces, on the (243) faces of L1₂ crystals, by the crystal"], "method": "Plane-wave PAW DFT in VASP 6.6.1, in r²SCAN+rVV10, PBEsol, RPBE and LDA, with the datasets Al and Sc_sv (made for PBE), a cutoff of 400 eV and 0.3 eV of first-order Methfessel–Paxton smearing, from which the energies are extrapolated to none. In rVV10, b is 11.95. PBEsol relaxed the atoms, keeping their symmetry, until no force passed 0.007 eV/Å, with rough real-space projectors and 27 k-points in the whole zone. Each method's energy is a single point on that structure, stretched to the method's own bulk lattice, on 43 k-points in PBEsol and as dense a mesh in the others. Each slab's energy includes a small correction for the truncation of its Ewald sum. The runs have no spin. There is no spin–orbit, zero-point or thermal term. No reconstruction was tried, though some real faces and edges have one.", "definitions": "A vicinal face is a regular staircase of terraces and steps, each one layer high. The step's energy is the face's energy less that of its terraces, for each period or length of step, so it includes the steps' interaction at this spacing. The terraces' part is read from a straight line through the energies of relaxed flat slabs of 3 to 11 layers, whose single points have 400 k-points, at as many Al atoms for the area projected on the terrace. That fit, and the mean that gives the terrace's work function, weight the thicker slabs more. The edge can end at different rows of atoms, and 2 such endings are given, from the lowest in PBEsol up. No edge with partly filled rows or swapped atoms was tried. An edge with more or less Sc has an energy that depends on the chemical potentials. It's given midway between the limits that the pure elements set at 0 K, and at each limit, though other compounds may narrow that range. The dipole is the fall in the work function from the flat terrace's, times the face's area for each period of step and the vacuum's permittivity, and is positive with its positive end outward. Each slab was cut from the bulk crystal with a centre of inversion, so that its two faces are alike, and no atom is held. Lengths are in Å, and atoms are listed from the outermost in. Neighbours are those within 3.46 Å as cut. An atom's move and the mean change in its distances to them are from the slab as cut. Its d centre is the mean energy of its filled d states, relative to the Fermi level.", "known_errors": "This method missed our check against 13 measured step energies, some of which are free energies at high temperature. r²SCAN+rVV10's median error was 17% (PBEsol 11%, LDA 14%, RPBE 41%), within our mark of 20%, but only 61% of clearly different pairs came in the right order, where we asked for 80%. Its eight values on Cu, Ag, Pt and Pb were all within 20%, and two on TiN(100) within 31%. On Nb(110) it was five times the measured value, whose surface probably held oxygen. Its dipoles were 28% under the measured one on Cu(111), and 76% under on Pt(111). In PBEsol tests, steps' energies on Cu(111), Cu(100), Ru(0001), Mo(110) and Ir(111) stayed within ±1.5% in slabs 16 to 24 Å thick. Al's were up to 17% higher at 18 Å than at 24 Å with a denser k-mesh and wider smearing, and their dipoles were up to 3.5 times as large, or of the other sign. From 24 to 36 Å, four of Al's then stayed within ±3%, though their dipoles still moved by 10 to 28%. One on Ir(110) varied by ±9% from 18 to 30 Å, one on Pb(100) by ±10% from 18 to 24 Å, and one on Pb(111) by ±13% from 18 to 36 Å. On wide terraces of Cu and Ag, a k-mesh 1.7 times as dense each way moved them by 1 to 3%. Relaxing in each method moved those on Cu, Ru, Mo and TiN(100) by at most 0.5%. None of 13 steps found a lower structure when shaken in a cell twice as long.", "endings": [{"ending": "the first, in which the atom with fewest neighbours is Sc, with 6, and each period has 0.33 more Sc atoms than the crystal and its terraces would have", "step_energy_meV_per_period": {"r²SCAN+rVV10": 1258, "PBEsol": 1250, "RPBE": 1136, "LDA": 1273}, "step_energy_meV_per_ang": {"r²SCAN+rVV10": 125.9, "PBEsol": 125.3, "RPBE": 112.1, "LDA": 128.7}, "agreement": "The methods agree on its sign, and their range is 11% of their mean.", "step_energy_at_the_Al-rich_limit_meV_per_period": {"r²SCAN+rVV10": 1583, "PBEsol": 1564, "RPBE": 1426, "LDA": 1605}, "step_energy_at_the_Sc-rich_limit_meV_per_period": {"r²SCAN+rVV10": 933, "PBEsol": 936, "RPBE": 846, "LDA": 941}, "changes_in_PBEsol's_energy_per_period_in_numerical_checks": {"a slab about 13 Å thick in place of 18": "+46 meV (4%)", "a k-mesh about 1.25 times as coarse each way": "+2 meV (0%)", "the two flat slabs of the nearest thicknesses in place of the line through all": "+17 meV (1%)"}, "trial_with_spin": "In r²SCAN+rVV10, on the relaxation's k-mesh and begun with 1 μB on each transition-metal atom, the thinner slab kept no moment over 0.05 μB.", "vicinal_face's_surface_energy_J_per_m2": {"r²SCAN+rVV10": 1.702, "PBEsol": 1.6, "RPBE": 1.295, "LDA": 1.676}, "vicinal_face's_work_function_eV": {"r²SCAN+rVV10": 3.82, "PBEsol": 3.78, "RPBE": 3.64, "LDA": 3.93}, "step_dipole_debye_per_period": {"r²SCAN+rVV10": 1.48, "PBEsol": 1.394, "RPBE": 1.382, "LDA": 1.354}, "change_in_PBEsol's_dipole_on_the_thinner_slab": "-0.010 debye (1%)", "in_PBEsol": {"missing_neighbours_per_period_beyond_the_terraces'": 8.0, "fall_in_the_step's_energy_by_relaxation_meV_per_period": 53, "slab": {"face": "(243)", "atoms": {"Al": 67, "Sc": 23}, "thickness_in_the_terrace's_layers": 7.4, "cell_ang": [[9.978, 0.0, 0.0], [-1.663, 8.956, 0.0], [0.0, 0.0, 28.6]], "upper_face's_atoms_that_lack_neighbours": ["Sc at 0.00 3.70 22.56; 6 neighbours; moved by +0.00 -0.01 -0.06; bonds -1.3%; d centre -1.20 eV", "Al at 5.13 3.62 22.47; 6 neighbours; moved by +0.14 -0.09 -0.16; bonds -2.4%", "Al at 7.51 2.23 22.34; 8 neighbours; moved by +0.03 -0.08 +0.09; bonds +0.2%", "Al at 2.46 2.22 22.25; 8 neighbours; moved by -0.04 -0.09 +0.01; bonds -0.1%", "Al at 0.01 0.88 22.01; 9 neighbours; moved by +0.01 -0.05 +0.15; bonds +0.7%", "Sc at 5.00 0.93 21.81; 9 neighbours; moved by +0.01 +0.00 -0.05; bonds -1.1%; d centre -1.49 eV", "Al at 0.82 8.48 21.64; 9 neighbours; moved by -0.01 -0.01 +0.15; bonds +0.5%", "Al at 5.81 8.45 21.62; 9 neighbours; moved by -0.01 -0.05 +0.13; bonds +0.5%", "Al at 3.32 7.11 21.23; 9 neighbours; moved by -0.01 +0.01 +0.12; bonds +0.4%", "Sc at 8.32 7.09 21.12; 9 neighbours; moved by +0.01 -0.01 +0.01; bonds -0.3%; d centre -1.42 eV", "Al at 5.77 5.76 20.92; 10 neighbours; moved by -0.05 +0.05 +0.19; bonds +0.6%", "Al at 0.84 5.76 20.82; 10 neighbours; moved by +0.01 +0.04 +0.09; bonds +0.6%", "Al at 8.24 4.32 20.44; 11 neighbours; moved by -0.07 +0.00 +0.09; bonds +0.8%", "Sc at 3.31 4.33 20.36; 11 neighbours; moved by -0.02 +0.00 +0.01; bonds +0.4%; d centre -1.65 eV"]}}}, {"ending": "the second, in which the atom with fewest neighbours is Al, with 6, and each period has 0.33 fewer Sc atoms than the crystal and its terraces would have", "step_energy_meV_per_period": {"r²SCAN+rVV10": 1618, "PBEsol": 1567, "RPBE": 1419, "LDA": 1551}, "step_energy_meV_per_ang": {"r²SCAN+rVV10": 161.9, "PBEsol": 157.0, "RPBE": 140.0, "LDA": 156.8}, "agreement": "The methods agree on its sign, and their range is 13% of their mean.", "step_energy_at_the_Al-rich_limit_meV_per_period": {"r²SCAN+rVV10": 1293, "PBEsol": 1253, "RPBE": 1130, "LDA": 1218}, "step_energy_at_the_Sc-rich_limit_meV_per_period": {"r²SCAN+rVV10": 1944, "PBEsol": 1880, "RPBE": 1709, "LDA": 1883}, "changes_in_PBEsol's_energy_per_period_in_numerical_checks": {"a slab about 13 Å thick in place of 18": "+42 meV (3%)", "a k-mesh about 1.25 times as coarse each way": "+5 meV (0%)", "the two flat slabs of the nearest thicknesses in place of the line through all": "+16 meV (1%)"}, "trial_with_spin": "In r²SCAN+rVV10, on the relaxation's k-mesh and begun with 1 μB on each transition-metal atom, the thinner slab kept no moment over 0.05 μB.", "vicinal_face's_surface_energy_J_per_m2": {"r²SCAN+rVV10": 1.766, "PBEsol": 1.657, "RPBE": 1.344, "LDA": 1.727}, "vicinal_face's_work_function_eV": {"r²SCAN+rVV10": 4.45, "PBEsol": 4.36, "RPBE": 4.22, "LDA": 4.5}, "step_dipole_debye_per_period": {"r²SCAN+rVV10": -0.022, "PBEsol": 0.017, "RPBE": -0.038, "LDA": 0.026}, "change_in_PBEsol's_dipole_on_the_thinner_slab": "-0.002 debye", "in_PBEsol": {"missing_neighbours_per_period_beyond_the_terraces'": 8.0, "fall_in_the_step's_energy_by_relaxation_meV_per_period": 69, "slab": {"face": "(243)", "atoms": {"Al": 68, "Sc": 22}, "thickness_in_the_terrace's_layers": 7.6, "cell_ang": [[9.978, 0.0, 0.0], [-1.663, 8.956, 0.0], [0.0, 0.0, 28.6]], "upper_face's_atoms_that_lack_neighbours": ["Al at -0.11 3.62 22.59; 6 neighbours; moved by -0.11 -0.09 -0.03; bonds -2.5%", "Al at 4.99 3.63 22.56; 6 neighbours; moved by +0.00 -0.08 -0.06; bonds -1.7%", "Sc at 2.45 2.39 22.28; 8 neighbours; moved by -0.05 +0.08 +0.03; bonds +0.1%; d centre -1.24 eV", "Al at 7.49 2.30 22.20; 8 neighbours; moved by +0.00 -0.01 -0.05; bonds -1.4%", "Al at -0.03 0.92 21.99; 9 neighbours; moved by -0.03 -0.01 +0.13; bonds +0.6%", "Al at 4.96 0.90 21.98; 9 neighbours; moved by -0.02 -0.03 +0.12; bonds +0.7%", "Al at 0.83 8.47 21.68; 9 neighbours; moved by +0.00 -0.02 +0.19; bonds +1.7%", "Sc at 5.81 8.50 21.45; 9 neighbours; moved by -0.01 +0.01 -0.04; bonds -0.7%; d centre -1.38 eV", "Al at 8.31 7.07 21.29; 9 neighbours; moved by +0.00 -0.03 +0.18; bonds +1.3%", "Al at 3.31 7.12 21.27; 9 neighbours; moved by -0.01 +0.02 +0.16; bonds +0.8%", "Al at 5.86 5.70 20.88; 10 neighbours; moved by +0.04 -0.01 +0.15; bonds +0.8%", "Sc at 0.84 5.70 20.79; 10 neighbours; moved by +0.01 -0.02 +0.06; bonds +0.3%; d centre -1.43 eV", "Al at 8.29 4.34 20.46; 11 neighbours; moved by -0.02 +0.02 +0.11; bonds -0.2%", "Al at 3.35 4.37 20.44; 11 neighbours; moved by +0.02 +0.05 +0.09; bonds +0.4%"]}}}], "terrace's_surface_energy_J_per_m2": {"r²SCAN+rVV10": 1.53, "PBEsol": 1.426, "RPBE": 1.137, "LDA": 1.496}, "terrace's_work_function_eV": {"r²SCAN+rVV10": 4.44, "PBEsol": 4.37, "RPBE": 4.2, "LDA": 4.51}, "crystal's_formation_energy_eV_per_formula_unit": {"r²SCAN+rVV10": -1.95, "PBEsol": -1.88, "RPBE": -1.74, "LDA": -1.99}, "bulk_lattices_ang": {"r²SCAN+rVV10": {"a": 4.08}, "PBEsol": {"a": 4.074}, "RPBE": {"a": 4.137}, "LDA": {"a": 4.038}}, "run_times": ["r²SCAN+rVV10 fit of a bulk lattice, in VASP, 3 runs (1 to 4 atoms): 104 to 1,347 s each on 16 vCPUs (AMD EPYC).", "PBEsol fit of a bulk lattice, in VASP, 3 runs (1 to 4 atoms): 15 to 608 s each on 16 vCPUs (AMD EPYC, Intel Xeon).", "RPBE fit of a bulk lattice, in VASP, 3 runs (1 to 4 atoms): 18 to 323 s each on 16 vCPUs (AMD EPYC, Intel Xeon).", "LDA fit of a bulk lattice, in VASP, 3 runs (1 to 4 atoms): 18 to 414 s each on 16 vCPUs (AMD EPYC, Intel Xeon).", "PBEsol relaxation of a slab, in VASP, 8 runs (32 to 90 atoms): 602 to 2,904 s each on 32 vCPUs (AMD EPYC).", "r²SCAN+rVV10 single point of a slab, in VASP, 8 runs (32 to 90 atoms): 1,029 to 6,788 s each on 32 vCPUs (AMD EPYC, Intel Xeon).", "PBEsol relaxation of a slab, in VASP, 5 runs (12 to 28 atoms): 111 to 849 s each on 16 vCPUs (AMD EPYC).", "r²SCAN+rVV10 single point of a slab, in VASP, 6 runs (12 to 28 atoms): 437 to 1,338 s each on 16 vCPUs (AMD EPYC, Intel Xeon).", "PBEsol single point of a slab, in VASP, 10 runs (32 to 90 atoms): 392 to 3,031 s each on 32 vCPUs (AMD EPYC, Intel Xeon).", "PBEsol single point of a slab, in VASP, 5 runs (12 to 28 atoms): 149 to 682 s each on 16 vCPUs (AMD EPYC, Intel Xeon).", "RPBE single point of a slab, in VASP, 6 runs (32 to 90 atoms): 352 to 3,103 s each on 32 vCPUs (AMD EPYC).", "RPBE single point of a slab, in VASP, 7 runs (12 to 28 atoms): 129 to 521 s each on 16 vCPUs (AMD EPYC, Intel Xeon).", "LDA single point of a slab, in VASP, 6 runs (32 to 90 atoms): 416 to 5,076 s each on 32 vCPUs (AMD EPYC).", "LDA single point of a slab, in VASP, 5 runs (12 to 28 atoms): 105 to 408 s each on 16 vCPUs (AMD EPYC)."]}